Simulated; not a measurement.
{"formula": "La2CrN4", "space_group": "Pnma", "property": "effective masses", "method": {"name": "r²SCAN without spin–orbit coupling or phonons, as the bare bands' conductivity masses, averaged over each edge's carriers at 300 K", "program": "The DFT code and BoltzTraP2 26.3.1", "known_error": "We have no test on the edges of a gap that may lie between d levels, whose masses depend strongly on the functional."}, "notes": ["A carrier's mass is the harmonic mean over directions.", "The distance to the next band is the least at one k-point, among the states within 0.1 eV of the edge.", "Coordinates of k are in the reciprocal axes of the conventional cell.", "The remaining notes are on the crystal's structure and ground state.", "The gap in r²SCAN is typically 20 to 30% too narrow, by our tests."], "structure": {"cell": {"a": 7.3, "b": 5.552, "c": 10.063}, "sites": [["La", "4c", 0.0169, 0.25, 0.1901], ["La", "4c", 0.3452, 0.25, 0.9242], ["Cr", "4c", 0.2745, 0.25, 0.5742], ["N", "4c", 0.0087, 0.25, 0.912], ["N", "4c", 0.2093, 0.25, 0.4086], ["N", "8d", 0.1786, 0.5026, 0.6417]], "relaxed_in": "r²SCAN", "starting_structure": "a calculated one from the Alexandria database"}, "values": {"electron_mass_mₑ": 1.4, "electron_masses_by_direction_mₑ": {"along a": 0.92, "along c": 1.7, "along b": 2.1}, "electron_density_of_states_mass_mₑ": 2.6, "effective_density_of_conduction_states_at_300_K_per_cm3": 1e+20, "conduction_bottom_at": "zone-boundary point k = (0, 0.5, 0.5)", "distance_to_the_next_conduction_band_eV": 0.0, "hole_mass_mₑ": 1.5, "hole_masses_by_direction_mₑ": {"along a": 1.1, "along c": 1.2, "along b": 3.7}, "hole_density_of_states_mass_mₑ": 2.5, "effective_density_of_valence_states_at_300_K_per_cm3": 9.6e+19, "valence_top_at": "near k = (0, 0.16, 0)", "distance_to_the_next_valence_band_eV": 0.02}, "ground_state": {"method": "r²SCAN", "program": "dft", "energy_above_hull_meV_per_atom": 0, "magnetic_order": "none"}, "notes_on_the_results": {"notes": ["Two bands meet at the conduction bottom."]}, "run_times": {"this_property": ["r²SCAN single point with band energies, 5 runs (28 atoms, 24 k-points): from 14 s (bands at 30 k-points) to 56 s (bands at 320 k-points) on 16 vCPUs (AMD EPYC), summing to 3.2 min.", "r²SCAN single point with band energies (28 atoms, 24 k-points, bands at 10 k-points): 29 s on 4 vCPUs (AMD EPYC).", "BoltzTraP2, band interpolation and Boltzmann transport (28 atoms, 10 bands, 439 irreducible k-points): 9 s on 4 vCPUs (AMD EPYC).", "Together these used 54 vCPU-minutes."]}}